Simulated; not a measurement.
{"material": "amorphous SiO₂/largely crystalline HfO₂ with an oxide layer of 50% B and 50% Pa, at 3.6×10¹⁴ cations/cm²", "family": "thinner and thicker dipole layers between amorphous silica and largely crystalline hafnia", "design": {"dopant": "Pa", "codopant": "B", "share": 50, "cations": 4}, "added_cations_1e14_per_cm2": {"B": 1.81, "Pa": 1.81}, "method": "Learned potentials made this structure. NEP89 quenched the two films, and PET-MAD relaxed them, and then, with every mass set to 25 u, melted the middle of the stack at 5000 K, held it at 3200 K for 4.5 ps, cooled it to 1400 K in 9 ps and then to 100 K, and relaxed it. r²SCAN at 500 eV (PAW, Γ point, dipole correction) then relaxed it for up to 12 steps, towards 0.12 eV/Å. Atoms tagged 0 stayed where the potentials put them, and those tagged 2 moved as one body. The undoped stacks' and crystalline oxides' values were calculated beforehand in the DFT code, with the same PAW files. A threshold shift is the vacuum step of a blank, which is the same stack with a layer of HfO₂, less this stack's. The blank's layer has as many cations as this one. What HSE06 adds to the blank is taken from a blank with eight. No cell was tested for whether bonds still join the silica to the hafnia.", "check_against_measurements": "At this dose the method failed its check. With La, Al and Y, mean shifts from the blank were 0.165 V off, where predicting no shift gives 0.166, though the three came out in the measured order. From the stack with no layer, which wasn't the check's zero, they were 0.05 V off. The measured values were interpolated or scaled from other doses, and the other elements and quantities are unchecked at this one. No measured shift was compared for B. No measured shift was compared for Pa.", "limits": "There is no silicon channel, gate metal or fixed charge, and the layer was put at the interface by hand. The potentials have no explicit long-range electrostatics. PET-MAD's energies favour large dipoles more than r²SCAN's do, so it probably exaggerates differences between layers. The slab's free faces can set its gap. The melt's height is fixed by an assumed volume for each oxide, which the added thickness mostly repeats.", "note": "This is one small glass. Its step scatters from glass to glass by 0.6 to 1.2 V, depending on the layer, so only the mean of many is a prediction. A state's shares are as the DFT code divides it among the atoms, and another division would give other shares.", "zero_of_the_shifts": "The blank only adds HfO₂ to HfO₂, which should shift nothing, yet its vacuum step lies 0.21 ± 0.05 V from that of the stack with no layer, for an unknown cause. So the zero of these shifts is unsure by about that much, and those from the blank were mostly more negative than the measured ones.", "threshold_shift_of_all_cells_V": {"mean": -0.231, "standard_error": 0.065, "cells": 126, "mean_from_the_stack_with_no_layer": -0.014}, "r2SCAN": {"vacuum_step_hafnia_less_silica_eV": -0.26, "slab_gap_eV": 2.208, "highest_filled_state_shares": {"O": 0.96, "Si": 0.0, "Hf": 0.04, "B": 0.0, "Pa": 0.0}, "lowest_empty_state_shares": {"O": 0.11, "Si": 0.01, "Hf": 0.0, "B": 0.0, "Pa": 0.88}, "threshold_shift_V": -1.151, "largest_force_left_eV_per_angstrom": 0.094, "dopants": {"B": {"effective_coordination_number": 2.96, "oxygen_bond_angstrom": 1.363, "share_of_its_oxygens_on_Si": 0.0, "share_of_its_oxygens_on_Hf": 1.0}, "Pa": {"effective_coordination_number": 5.13, "oxygen_bond_angstrom": 2.143, "share_of_its_oxygens_on_Si": 0.5, "share_of_its_oxygens_on_Hf": 0.67}}, "Si_O_Si_bridges": 40, "oxygens_on_one_Si": 16, "O_O_bonds": 0}, "structure_from_the_learned_potentials": {"cell_angstrom": [10.5, 10.5, 28.0], "elements": "O Si O Si O O Si Si O Si O Si O O O O Si O O O O Si Si O O O Si O O O O O Si O O O O Si O O O O Si O O Si Si Si O O O Si O O Si O O O O O O Si Si O O O O O Si Si Si Si O Hf O O Hf O O O Hf Hf O O O Hf O Hf O Hf O O Hf O O O O Hf O O O O O Hf Hf O O Hf Hf O O Hf Hf O Hf O O Hf O O O O O O O O Hf O Hf O Hf O O O O O O Hf O O O Hf Hf Hf O O O B O O O O B Pa Pa O", "tags": "001110000111110001010111100110010101011101101011111100110110000000000011112222222112121111212222121111112121222222222121111222211122121211112111111111111111", "positions_angstrom": [[10.264, 2.8, 5.413], [2.263, 7.018, 6.957], [6.452, 4.495, 15.071], [6.858, 0.3, 12.478], [1.68, 8.334, 10.536], [3.798, 2.827, 8.202], [10.419, 5.594, 7.453], [8.931, 3.667, 5.922], [3.517, 6.931, 5.954], [1.347, 0.243, 12.566], [4.315, 1.06, 10.055], [3.721, 2.545, 9.756], [7.589, 4.023, 11.153], [6.368, 10.143, 10.993], [2.628, 7.058, 8.538], [5.298, 7.05, 7.778], [6.586, 6.3, 8.37], [0.235, 10.23, 13.588], [7.691, 7.498, 8.435], [5.489, 0.714, 13.251], [1.378, 5.684, 6.774], [9.282, 3.332, 14.812], [3.354, 2.597, 16.2], [9.18, 2.446, 9.889], [0.821, 0.142, 11.038], [4.754, 1.205, 6.261], [3.985, 2.627, 6.598], [6.686, 1.882, 9.584], [10.404, 2.209, 14.855], [5.816, 10.239, 8.231], [1.142, 0.468, 6.043], [3.9, 9.333, 15.523], [9.658, 3.0, 8.483], [2.077, 1.688, 12.725], [2.437, 2.69, 6.049], [2.213, 2.651, 10.32], [10.167, 6.987, 8.229], [6.771, 5.412, 11.438], [6.354, 5.925, 9.949], [7.622, 10.162, 19.122], [7.506, 3.908, 5.136], [1.155, 5.783, 10.472], [5.814, 0.495, 9.704], [3.308, 9.922, 7.353], [9.342, 4.703, 13.944], [5.055, 7.336, 6.191], [0.669, 9.475, 9.938], [9.073, 7.558, 9.257], [8.966, 6.521, 10.466], [4.864, 1.846, 15.888], [9.617, 8.966, 9.834], [4.01, 4.934, 11.501], [1.452, 8.335, 6.449], [1.031, 9.946, 8.45], [2.259, 6.883, 10.084], [4.499, 3.792, 10.445], [5.306, 8.948, 5.967], [3.571, 6.366, 10.88], [2.651, 9.798, 13.024], [5.923, 6.235, 5.325], [10.247, 4.506, 8.635], [1.723, 9.815, 7.028], [6.281, 4.722, 5.897], [6.855, 5.044, 7.386], [4.933, 3.802, 5.969], [8.547, 2.899, 7.304], [9.44, 5.187, 6.232], [0.447, 2.175, 7.898], [0.943, 2.064, 6.328], [4.836, 10.209, 6.926], [1.835, 3.032, 11.852], [7.756, 2.484, 10.648], [8.917, 7.234, 15.56], [10.274, 7.848, 16.837], [0.5, 6.356, 22.801], [0.494, 8.798, 22.863], [9.249, 2.41, 22.44], [2.245, 6.405, 20.842], [3.995, 6.355, 22.8], [2.246, 1.158, 20.858], [2.245, 7.651, 22.432], [9.29, 0.406, 18.114], [10.293, 2.346, 18.174], [9.246, 9.13, 21.049], [3.281, 6.712, 13.922], [5.748, 2.41, 22.44], [2.706, 0.301, 17.925], [1.708, 1.655, 18.853], [1.418, 7.949, 18.328], [2.939, 8.956, 17.314], [5.743, 6.409, 20.842], [6.44, 3.35, 17.763], [0.498, 4.992, 21.324], [2.246, 3.876, 21.043], [7.497, 8.798, 22.864], [0.497, 3.554, 22.859], [2.792, 2.91, 17.672], [9.246, 7.654, 22.433], [3.494, 4.062, 15.501], [4.19, 8.628, 18.818], [8.822, 3.922, 16.288], [8.013, 2.373, 14.377], [1.452, 8.262, 15.76], [2.067, 6.102, 18.617], [3.996, 10.244, 21.341], [3.523, 6.76, 17.126], [9.249, 6.406, 20.846], [9.229, 0.508, 14.775], [7.498, 10.246, 21.343], [5.748, 3.88, 21.045], [7.498, 1.112, 22.817], [2.247, 2.408, 22.441], [0.496, 10.244, 21.341], [9.25, 3.876, 21.041], [7.5, 4.992, 21.322], [0.5, 1.111, 22.817], [3.994, 8.796, 22.861], [6.75, 2.572, 16.0], [3.998, 1.11, 22.816], [0.314, 3.49, 11.971], [3.902, 5.433, 19.27], [2.832, 4.225, 12.378], [6.042, 5.666, 17.483], [5.748, 9.134, 21.053], [7.5, 3.555, 22.855], [5.747, 1.162, 20.858], [5.746, 7.652, 22.432], [0.226, 5.867, 17.256], [7.727, 6.059, 14.585], [7.019, 7.83, 18.831], [3.996, 4.992, 21.324], [2.245, 9.131, 21.05], [8.006, 1.087, 16.578], [9.247, 1.157, 20.86], [0.76, 4.685, 19.287], [7.495, 6.358, 22.795], [6.07, 7.136, 14.87], [9.667, 4.317, 18.112], [7.838, 4.872, 18.898], [0.454, 0.086, 19.219], [3.996, 3.553, 22.857], [3.908, 0.398, 14.418], [1.921, 8.055, 13.895], [5.239, 6.982, 18.861], [7.842, 10.109, 13.553], [7.681, 6.199, 12.548], [0.464, 7.069, 13.016], [6.744, 4.628, 18.049], [9.145, 8.691, 18.282], [10.008, 10.036, 16.386], [5.386, 5.223, 12.312], [2.545, 1.524, 15.309], [7.874, 8.825, 18.778], [10.117, 5.508, 11.916], [4.599, 5.829, 15.365], [7.756, 1.556, 11.932]]}, "structure_after_r2SCAN": {"cell_angstrom": [10.5, 10.5, 28.0], "elements": "O Si O Si O O Si Si O Si O Si O O O O Si O O O O Si Si O O O Si O O O O O Si O O O O Si O O O O Si O O Si Si Si O O O Si O O Si O O O O O O Si Si O O O O O Si Si Si Si O Hf O O Hf O O O Hf Hf O O O Hf O Hf O Hf O O Hf O O O O Hf O O O O O Hf Hf O O Hf Hf O O Hf Hf O Hf O O Hf O O O O O O O O Hf O Hf O Hf O O O O O O Hf O O O Hf Hf Hf O O O B O O O O B Pa Pa O", "tags": "001110000111110001010111100110010101011101101011111100110110000000000011112222222112121111212222121111112121222222222121111222211122121211112111111111111111", "positions_angstrom": [[10.264, 2.8, 5.413], [2.263, 7.018, 6.957], [6.144, 4.316, 15.071], [6.772, 0.263, 12.484], [1.711, 8.365, 10.519], [3.798, 2.827, 8.202], [10.419, 5.594, 7.453], [8.931, 3.667, 5.922], [3.517, 6.931, 5.954], [1.244, 0.226, 12.595], [4.255, 1.031, 10.036], [3.67, 2.518, 9.747], [7.564, 3.989, 11.138], [6.279, 10.121, 11.001], [2.628, 7.058, 8.538], [5.298, 7.05, 7.778], [6.586, 6.3, 8.37], [0.146, 10.193, 13.628], [7.691, 7.498, 8.435], [5.415, 0.628, 13.322], [1.378, 5.684, 6.774], [9.067, 3.223, 14.827], [3.046, 2.349, 16.21], [9.147, 2.408, 9.869], [0.734, 0.122, 11.06], [4.754, 1.205, 6.261], [3.985, 2.627, 6.598], [6.636, 1.865, 9.585], [10.209, 2.124, 14.937], [5.816, 10.239, 8.231], [1.142, 0.468, 6.043], [3.508, 9.07, 15.462], [9.658, 3.0, 8.483], [1.903, 1.701, 12.723], [2.437, 2.69, 6.049], [2.154, 2.632, 10.295], [10.167, 6.987, 8.229], [6.728, 5.367, 11.408], [6.324, 5.896, 9.93], [7.207, 9.893, 19.149], [7.506, 3.908, 5.136], [1.08, 5.857, 10.544], [5.764, 0.481, 9.706], [3.308, 9.922, 7.353], [9.167, 4.581, 13.942], [5.055, 7.336, 6.191], [0.658, 9.471, 9.938], [9.068, 7.526, 9.268], [8.928, 6.466, 10.456], [4.592, 1.611, 15.952], [9.618, 8.929, 9.844], [3.965, 4.894, 11.488], [1.452, 8.335, 6.449], [1.031, 9.946, 8.45], [2.231, 6.887, 10.089], [4.458, 3.751, 10.441], [5.306, 8.948, 5.967], [3.541, 6.331, 10.867], [2.551, 9.775, 13.014], [5.923, 6.235, 5.325], [10.247, 4.506, 8.635], [1.723, 9.815, 7.028], [6.281, 4.722, 5.897], [6.855, 5.044, 7.386], [4.933, 3.802, 5.969], [8.547, 2.899, 7.304], [9.44, 5.187, 6.232], [0.447, 2.175, 7.898], [0.943, 2.064, 6.328], [4.836, 10.209, 6.926], [1.749, 3.024, 11.817], [7.723, 2.446, 10.638], [8.62, 7.006, 15.548], [9.94, 7.63, 16.858], [0.058, 6.062, 22.834], [0.053, 8.504, 22.896], [8.808, 2.116, 22.473], [1.804, 6.112, 20.875], [3.554, 6.061, 22.832], [1.805, 0.864, 20.891], [1.804, 7.358, 22.464], [8.872, 0.161, 18.139], [9.882, 2.113, 18.203], [8.805, 8.836, 21.082], [3.06, 6.558, 14.016], [5.307, 2.116, 22.473], [2.312, 0.036, 17.96], [1.3, 1.389, 18.882], [1.052, 7.736, 18.348], [2.575, 8.711, 17.346], [5.302, 6.116, 20.874], [6.128, 3.112, 17.716], [0.057, 4.699, 21.357], [1.805, 3.582, 21.076], [7.056, 8.504, 22.897], [0.056, 3.261, 22.892], [2.386, 2.612, 17.652], [8.805, 7.36, 22.466], [3.236, 3.824, 15.543], [3.803, 8.389, 18.873], [8.501, 3.795, 16.276], [7.824, 2.251, 14.366], [1.118, 8.054, 15.797], [1.655, 5.87, 18.688], [3.555, 9.951, 21.373], [3.186, 6.546, 17.168], [8.808, 6.112, 20.878], [9.091, 0.386, 14.805], [7.057, 9.952, 21.376], [5.307, 3.587, 21.078], [7.057, 0.819, 22.85], [1.806, 2.114, 22.474], [0.055, 9.951, 21.374], [8.809, 3.582, 21.074], [7.059, 4.698, 21.355], [0.059, 0.817, 22.85], [3.554, 8.502, 22.894], [6.484, 2.382, 15.946], [3.557, 0.816, 22.849], [0.247, 3.567, 11.917], [3.472, 5.169, 19.298], [2.785, 4.18, 12.353], [5.627, 5.41, 17.532], [5.307, 8.84, 21.086], [7.059, 3.261, 22.888], [5.306, 0.868, 20.891], [5.305, 7.358, 22.464], [-0.14, 5.653, 17.314], [7.448, 5.86, 14.559], [6.621, 7.553, 18.899], [3.555, 4.698, 21.357], [1.804, 8.837, 21.082], [7.722, 0.91, 16.546], [8.806, 0.863, 20.892], [0.363, 4.428, 19.319], [7.054, 6.064, 22.828], [5.791, 6.897, 14.919], [9.284, 4.079, 18.156], [7.444, 4.629, 18.929], [0.035, -0.164, 19.23], [3.555, 3.259, 22.89], [3.804, 0.214, 14.47], [1.85, 8.043, 14.011], [4.833, 6.731, 18.932], [7.764, 10.013, 13.511], [7.62, 6.151, 12.539], [0.388, 7.09, 13.049], [6.376, 4.384, 18.069], [8.695, 8.452, 18.21], [9.717, 9.841, 16.413], [5.349, 5.174, 12.285], [2.326, 1.264, 15.254], [7.455, 8.565, 18.785], [10.043, 5.553, 11.993], [4.309, 5.62, 15.476], [7.678, 1.519, 11.928]]}, "run_times": ["melt and quench of 2 cells with the learned potential PET-MAD, 64 runs (156 atoms): 2,902 to 4,770 s each on 4 vCPUs (AMD EPYC).", "r²SCAN relaxation, 127 runs (156 atoms): 248 to 3,036 s each on 16 vCPUs (AMD EPYC, Intel Xeon).", "HSE06 single point, 4 runs (156 atoms): 382 to 562 s each on 16 vCPUs (AMD EPYC)."]}